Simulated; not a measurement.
{"subject": "Segregation of H to the coincidence interface of Ru(0001) with β-Si3N4(0001)", "series": ["Guests at the coincidence interface of Ru(0001) with β-Si3N4(0001), in which the guest changes", "H at the interfaces of Ru (hcp), in which the other material or the faces that meet changes"], "method": "Plane-wave PAW r²SCAN, at a cutoff of 510 eV, with no spin–orbit coupling, zero-point energy or entropy. The periodic cell has 318 sites and one guest for every 1.58 nm² of the interface, 13.5 Å from its images. Its size is fixed, and its second interface, whose atoms are held, is 12.5 Å away across the Ru. The learned potential PET-MAD proposed forms at the interface from 84 starts. r²SCAN relaxed 7 of those forms, mostly the likeliest to be lowest. The perfect crystal, in a cell of 96 sites, was searched likewise. The starts had the guest both on sites and in holes, and an atom that it replaces goes to the perfect crystal. A guest beside a vacancy wasn't tried, and a large one may lie lower there. Nor was it tried on the sites of the Si3N4 or inside that, where it may lie lower. Relaxations ran to 0.015 eV/Å, looser than the program's default, on 2 k-points with a Gaussian smearing of 0.25 eV. Each energy is a single point on 16 k-points, at a smearing of 0.15 eV, with a search for lower electronic states, extrapolated to no smearing. In those the program solves a few k-points and interpolates to the rest, which isn't its default, and the search's trials take a coarser mesh. The other cells' meshes are about as dense. The other methods are such single points on r²SCAN's lowest structures, scaled to their own volume of Ru: PBEsol (480 eV, lengths × 0.9954) and RPBE (480 eV, lengths × 1.0116). Neighbours are an element's atoms up to 1.25 times as far as its nearest. A segregation energy is a form's energy less that of the guest's lowest form in the perfect crystal, so a negative one means that the interface binds it. Whether the guest would dissolve or precipitate isn't tested.", "known_errors": "In our tests on 6 cases at interfaces, twice the area moved the lowest segregation energy by 0.04 eV on average (8% of the mean size, and at most 0.11 eV), and the change in the work of separation by 0.07 eV on average (8% of the mean size, and at most 0.18 eV). Harder searches on other potentials found a form over 0.05 eV lower, in the bulk or at the interface, in none of 20 random cases, and on the faces in 4 of 20. None of those tests had a compound wire or SiO2. ", "lab_check": "Too few measurements could be compared to pass or fail our segregation energies at interfaces. Against the only one, a loosely measured enthalpy at Al's interface with Al₂O₃, r²SCAN bound the guest too weakly, by 57% of the measured size.", "clean_interface": {"method": "r²SCAN", "surface_cells_of_wire_and_partner": [25, 3], "angle_between_their_shortest_lattice_vectors_deg": 30.0, "wire_strain_percent": 0, "partner_principal_strains_percent": [2.6, 2.6], "wire_thickness_A": 12.5, "partner_thickness_A": 12.0, "wire_atoms_in_a_full_layer": 25, "wire_atoms_added_at_the_interface": 0, "wires_outer_layers": [{"atoms": 25, "spacing_from_the_partners_first_layer_A": 2.01}], "pairs_across_the_interface": {"Ru-N": {"shortest_A": 2.09, "within_2.6_A": {"pairs_per_nm2": 11.4, "mean_A": 2.26}}, "Ru-Si": {"shortest_A": 2.3, "within_3.08_A": {"pairs_per_nm2": 17.1, "mean_A": 2.69}}}, "work_of_separation_J_m2": 2.63, "work_of_parting_one_layer_within_the_wire_J_m2": 5.14, "found_by": "learned potentials' searches over translations and the number of the wire's atoms, with the lowest forms relaxed in r²SCAN. The orientation and termination were chosen, and the interface was kept sharp."}, "in_the_perfect_crystal": [{"form": "interstitial", "r²SCAN": {"nearest_site_of_the_clean_cell_A": 1.89, "guest_to_neighbours_A": {"Ru": [1.93, 1.93, 1.93, 1.93, 1.93, 1.93]}, "guest_Voronoi_volume_A3": 7.2, "largest_move_of_the_host_A": 0.04, "guest_Bader_charge_e": -0.23}}, {"form": "interstitial", "r²SCAN": {"nearest_site_of_the_clean_cell_A": 1.63, "guest_to_neighbours_A": {"Ru": [1.73, 1.73, 1.74, 1.74]}, "guest_Voronoi_volume_A3": 8.0, "largest_move_of_the_host_A": 0.1, "guest_Bader_charge_e": -0.28, "above_the_lowest_eV": 0.48}}], "at_the_interface": [{"form": "interstitial, 0.1 Å from the plane", "such_places_per_nm2": 0.63, "r²SCAN": {"nearest_site_of_the_clean_cell_A": 1.82, "guest_to_neighbours_A": {"Ru": [1.83, 1.84, 1.84], "N": [2.47, 2.77, 2.79, 2.79]}, "guest_Voronoi_volume_A3": 11.2, "largest_move_of_the_host_A": 0.05, "guest_Bader_charge_e": -0.24, "segregation_energy_eV": -0.7}}, {"form": "interstitial, on the plane", "such_places_per_nm2": 0.63, "r²SCAN": {"nearest_site_of_the_clean_cell_A": 1.81, "guest_to_neighbours_A": {"Ru": [1.84, 1.84, 1.84], "N": [2.34, 2.83, 2.83, 2.83]}, "guest_Voronoi_volume_A3": 10.4, "largest_move_of_the_host_A": 0.06, "guest_Bader_charge_e": -0.23, "segregation_energy_eV": -0.47}}, {"form": "interstitial, 0.2 Å from the plane", "such_places_per_nm2": 1.89, "r²SCAN": {"nearest_site_of_the_clean_cell_A": 1.76, "guest_to_neighbours_A": {"Ru": [1.8, 1.81, 1.87], "N": [2.37, 2.7, 2.92, 2.93], "Si": [2.44, 2.75]}, "guest_Voronoi_volume_A3": 10.1, "largest_move_of_the_host_A": 0.06, "guest_Bader_charge_e": -0.23, "segregation_energy_eV": -0.45}}, {"form": "interstitial, on the plane", "such_places_per_nm2": 1.89, "r²SCAN": {"nearest_site_of_the_clean_cell_A": 1.69, "guest_to_neighbours_A": {"Ru": [1.73, 1.79, 2.04]}, "guest_Voronoi_volume_A3": 12.1, "largest_move_of_the_host_A": 0.11, "guest_Bader_charge_e": -0.21, "segregation_energy_eV": -0.37}}, {"form": "interstitial, on the plane", "such_places_per_nm2": 1.89, "r²SCAN": {"nearest_site_of_the_clean_cell_A": 1.68, "guest_to_neighbours_A": {"Ru": [1.76, 1.81, 1.99], "Si": [2.13], "N": [2.34, 2.6]}, "guest_Voronoi_volume_A3": 11.3, "largest_move_of_the_host_A": 0.22, "guest_Bader_charge_e": -0.22, "segregation_energy_eV": -0.22}}, {"form": "interstitial, 1.2 Å from the plane, towards the Si3N4", "such_places_per_nm2": 1.89, "r²SCAN": {"nearest_site_of_the_clean_cell_A": 1.42, "guest_to_neighbours_A": {"N": [1.02]}, "guest_Voronoi_volume_A3": 8.9, "largest_move_of_the_host_A": 0.43, "guest_Bader_charge_e": 0.37, "segregation_energy_eV": -0.12}}], "lowest_form": {"segregation_energy_eV": {"r²SCAN": -0.7, "PBEsol": -0.64, "RPBE": -0.62}, "agreement": "The methods agree on the sign. In r²SCAN, PBEsol and RPBE the interface binds the guest. They span 0.08 eV, or 11% of the largest."}, "cohesion": {"method": "The cell is parted between its two materials by 13 Å of vacuum, with a dipole correction, and relaxed. The change in the work of separation is the guest's energy on the faces less that in its lowest form at the interface (Rice and Wang's measure), so a positive one strengthens it and a negative one embrittles it. This is ideal brittle parting, with no plasticity, and it matters only as far as the guest gathers there. r²SCAN relaxed 4 of the potential's forms on the faces. The two materials stay joined at the cell's second interface.", "lab_check": "This sort missed its lab check, of the sign of a guest's effect on adhesion. With the guest in the lowest form that counted on either face, r²SCAN (in some cases r²SCAN+rVV10) had the right sign in 12 of 13 cases where it lowers a measured adhesion, and in 6 of 11 where it raises one (3 of 11 before we found values on oxides' faces unsound, and stopped counting them). With the guest kept on the wire's face those were 9 of 13 and 9 of 11. Most of the measurements are loose, and a bare face can be far more reactive than a real one.", "doubts": ["Some of these results are doubtful; see the notes after them."], "with_the_guest_on_the_face_of_the_wire": {"form": "added, 1.1 Å beyond the outermost plane of the face of Ru", "r²SCAN": {"guest_to_neighbours_A": {"Ru": [1.9, 1.9, 1.9]}, "largest_move_of_the_host_A": 0.04, "guest_Bader_charge_e": -0.29, "change_in_work_function_eV": 0.0, "segregation_energy_eV": -0.96}, "change_in_work_of_separation_eV_per_guest": {"r²SCAN": -0.26, "PBEsol": -0.27, "RPBE": -0.26}, "at_this_coverage": {"r²SCAN": {"J_m2": -0.03, "percent_of_the_clean_work": -1.0}}, "agreement": "The methods agree on the sign. In r²SCAN, PBEsol and RPBE it lowers the work of this parting, which isn't the easiest. They span 0.01 eV, or 4% of the largest."}, "with_the_guest_on_the_face_of_the_other_material": {"form": "added, 0.6 Å beyond the outermost plane of the face of Si3N4", "r²SCAN": {"guest_to_neighbours_A": {"N": [1.01]}, "largest_move_of_the_host_A": 0.38, "guest_Bader_charge_e": 0.4, "change_in_work_function_eV": 0.01, "segregation_energy_eV": -1.34}, "change_in_work_of_separation_eV_per_guest": {"r²SCAN": -0.64, "PBEsol": -0.45, "RPBE": -0.63}, "at_this_coverage": {"r²SCAN": {"J_m2": -0.06, "percent_of_the_clean_work": -2.5}}, "agreement": "The methods agree on the sign. In r²SCAN, PBEsol and RPBE it lowers the work of separation of the interface. They span 0.19 eV, or 30% of the largest."}, "notes_on_the_results": {"doubts": ["In r²SCAN, on the faces, the final single point has forces of up to 0.48 eV/Å, so the form may lie somewhat lower.", "So its faces are metastable, and the value of a guest that disturbs them is unsure by up to about 0.7 eV.", "The bare Si3N4 is rough and soft. "]}}, "structure": {"about": "The lowest form at the interface, relaxed in r²SCAN, in Å, from the guest outwards. The interface is normal to z.", "cell": [[13.522, 0.0, 0.0], [-6.761, 11.71, 0.0], [0.0, 0.0, 24.551]], "atoms": "H 0.00 0.00 0.00; Ru 1.42 0.85 -0.80; Ru -1.45 0.80 -0.80; Ru 0.02 -1.66 -0.80; N -0.01 -0.01 2.47; N 2.35 0.96 1.12; N -2.02 1.56 1.12; N -0.35 -2.53 1.12; Ru -0.01 -0.01 -2.89; Si 1.75 0.16 2.53; Si -1.03 1.43 2.53; Si -0.74 -1.61 2.53; Ru -0.02 3.07 -1.02; Ru 2.67 -1.54 -1.02; Ru -2.66 -1.55 -1.01; Si 0.45 3.64 1.16; Si 2.92 -2.22 1.16; Si -3.39 -1.43 1.16; N -0.01 2.84 2.62; N 2.45 -1.42 2.62; N -2.47 -1.43 2.62; Ru 2.68 0.05 -2.97; Ru -1.40 2.29 -2.97; Ru -1.30 -2.36 -2.97; Ru 1.35 2.33 -2.98; Ru 1.33 -2.35 -2.98; Ru -2.70 0.00 -2.98; Ru 3.96 0.75 -0.81; Ru -2.64 3.06 -0.81; Ru -1.34 -3.82 -0.80; Ru 2.63 3.22 -0.90; Si 3.35 2.35 1.19; Ru 1.48 -3.90 -0.90; Ru -4.12 0.66 -0.90; Si -3.73 1.72 1.19; Si 0.36 -4.10 1.19; N 2.25 3.75 1.24; N 2.12 -3.84 1.23; N -4.39 0.07 1.23; N 2.26 1.03 3.97; N -2.04 1.44 3.97; N -0.24 -2.49 3.97; Ru 1.33 0.77 -5.08; Ru -1.35 0.76 -5.08; Ru 0.00 -1.55 -5.07; N -0.01 -0.01 5.40; N -0.16 5.29 1.10; N 4.65 -2.52 1.10; N -4.51 -2.79 1.10; Si 0.50 3.72 4.02; Si 2.97 -2.30 4.02; Si -3.49 -1.43 4.02; Ru 4.06 2.34 -2.92; Ru -4.07 2.34 -2.92; Ru 0.00 -4.70 -2.92; Ru -0.01 4.70 -2.96; Ru 4.07 -2.36 -2.96; Ru -4.08 -2.36 -2.96; N 4.34 2.42 2.59; Ru -1.29 5.41 -0.77; Ru 5.33 -1.59 -0.77; N -4.28 2.55 2.59; N -0.09 -4.99 2.59; Ru -4.05 -3.82 -0.77; Si 1.75 0.18 5.41; Si -1.05 1.42 5.41; Si -0.73 -1.62 5.41; Si 3.30 2.46 4.00; Si 0.48 -4.10 4.00; Si -3.80 1.62 4.00; Ru 1.31 5.55 -0.74; Ru 4.15 -3.91 -0.74; Ru -5.47 -1.65 -0.75; Ru -0.01 3.12 -5.04; Ru 2.70 -1.56 -5.04; Ru -2.70 -1.57 -5.04; N 2.26 3.90 3.99; N 2.24 -3.92 3.99; N -4.52 0.00 3.99; Ru 5.36 -0.01 -2.88; Ru -2.69 4.65 -2.88; Ru -2.69 -4.65 -2.88; N -0.02 2.87 5.45; N 2.48 -1.43 5.45; N -2.49 -1.45 5.45; Ru 2.70 4.75 -2.91; Ru 2.76 -4.73 -2.91; Ru -5.48 -0.04 -2.91; Si 2.85 5.45 1.20; Si 3.29 -5.20 1.20; Si -6.16 -0.26 1.20; Ru -5.47 3.13 -0.86; Ru 4.05 0.78 -5.06; Ru -2.72 3.11 -5.06; Ru -1.35 -3.91 -5.06; Ru 2.71 3.13 -5.05; Ru -4.08 0.78 -5.05; Ru 1.36 -3.92 -5.05; N -0.24 5.33 3.97; N 4.73 -2.47 3.97; N -4.51 -2.87 3.97; Si 5.70 -2.51 2.49; Ru -4.06 5.32 -0.84; N -4.47 5.11 1.20; Si -5.02 4.15 2.50; Ru -6.89 0.84 -0.84; N -6.86 1.31 1.20; Ru -0.01 -0.01 -7.22; N 2.26 1.03 6.85; N -2.04 1.44 6.85; N -0.25 -2.49 6.85; N 4.32 -5.29 2.60; N 6.77 -1.11 2.60; N 4.28 2.45 5.43; N -4.28 2.48 5.43; N -0.03 -4.95 5.43; Si 2.96 5.52 4.02; Si 3.29 -5.34 4.02; Si -6.28 -0.20 4.02; Ru -1.36 5.47 -5.03; Ru 5.41 -1.57 -5.03; Ru 1.35 5.48 -5.03; Ru -4.07 -3.91 -5.03; Ru 4.07 -3.92 -5.03; Ru -5.43 -1.57 -5.03; Ru 6.73 -2.33 -2.86; Ru 1.36 2.33 -7.20; Ru 1.33 -2.36 -7.20; Ru -2.72 0.01 -7.20; Ru 2.70 0.00 -7.22; Ru -1.37 2.34 -7.22; Ru -1.35 -2.35 -7.22; Ru -5.41 4.67 -2.91; Ru 5.40 -4.72 -2.86; Ru -6.78 2.33 -2.91; N -4.51 4.95 3.99; Si 0.49 3.71 6.90; Si 2.96 -2.29 6.90; Ru 6.76 -3.91 -0.86; Si -3.47 -1.43 6.90; Si 3.29 2.47 6.87; Si 0.49 -4.10 6.87; Si -3.80 1.61 6.87; Ru -5.42 3.11 -5.04; Si -7.42 2.25 2.50; N 6.75 -3.91 2.40; N -6.98 1.42 3.99; N -6.77 3.90 2.43; N 2.24 3.90 6.91; N 2.25 -3.91 6.91; N -4.52 -0.01 6.90; Si 5.71 -2.48 5.41; N -0.01 -0.01 8.29; Si -5.01 4.09 5.41; Ru -4.04 5.45 -5.03; Si 1.75 0.18 8.27; Si -1.05 1.42 8.27; Si -0.73 -1.62 8.27; Ru -6.78 0.77 -5.04; Si 6.07 -5.52 2.49; Ru 4.03 2.33 -7.20; Ru -4.05 2.32 -7.20; Ru -0.01 -4.67 -7.20; Ru -0.01 4.67 -7.21; Ru 4.05 -2.34 -7.21; Ru -4.06 -2.35 -7.21; N -0.24 5.32 6.86; N 4.72 -2.46 6.86; Ru -6.74 5.41 -0.86; N -4.50 -2.87 6.86; Ru -8.09 3.16 -0.86; N 6.74 -1.04 5.46; N 4.28 -5.35 5.46; N -0.01 2.85 8.34; N 2.47 -1.43 8.34; N -2.48 -1.44 8.34; Ru 2.70 4.67 -7.19; Ru 2.69 -4.69 -7.19; Ru -5.41 0.00 -7.19; Ru 5.40 -0.01 -7.20; Ru -2.71 4.68 -7.20; Ru -2.71 -4.69 -7.20; Ru 6.76 -3.91 -5.08; Si 2.96 5.52 6.90; Si 3.29 -5.34 6.90; Si -6.27 -0.20 6.90; N 6.75 -3.91 5.40; N -6.77 3.90 5.41; Ru 1.38 0.80 -9.37; Ru -1.40 0.80 -9.37; Ru -0.01 -1.61 -9.37; Si -7.48 2.28 5.42; N -4.50 4.93 6.86; Si 8.49 -3.70 2.49; N 4.27 2.47 8.30; N -4.29 2.46 8.30; N 0.00 -4.95 8.30; Ru 2.67 -1.58 -9.28; Ru 0.01 3.10 -9.28; Ru -2.71 -1.54 -9.28; Si -7.87 5.29 2.50; Ru 8.13 -4.67 -2.86; Si 6.04 -5.52 5.41; Ru -8.12 4.69 -2.91; N -7.01 1.41 6.86; N 2.24 1.08 9.68; N -2.07 1.40 9.68; N -0.19 -2.50 9.68; Ru -6.76 5.46 -5.04; Ru -8.12 3.12 -5.04; Ru -6.76 2.32 -7.19; Ru 6.75 -2.33 -7.20; Ru 5.39 -4.70 -7.20; Ru -5.41 4.69 -7.19; Ru 4.07 0.77 -9.36; Ru -2.72 3.13 -9.36; Ru -1.37 -3.92 -9.36; Ru 2.70 3.09 -9.39; Ru 1.32 -3.89 -9.39; Ru -4.04 0.79 -9.39; Si 5.71 -2.48 8.29; N -8.96 5.28 1.20; Si 0.50 3.69 9.82; Si 2.94 -2.29 9.82; Si -5.01 4.08 8.28; Si -3.46 -1.41 9.82; Si 3.28 2.50 9.75; Si 0.52 -4.11 9.75; Si -3.83 1.59 9.75; Si 8.51 -3.72 5.41; N 6.74 -1.05 8.35; N 4.28 -5.35 8.35; Ru 1.34 5.41 -9.32; Ru 4.01 -3.87 -9.32; Ru -5.36 -1.55 -9.32; N 2.24 3.92 9.88; N 2.27 -3.91 9.88; N -4.53 -0.03 9.88; Ru 5.38 -1.57 -9.34; Ru -1.34 5.44 -9.35; Si -7.82 5.32 5.42; Ru -9.35 5.53 -0.84; Ru -4.05 -3.89 -9.34; N 9.17 -5.32 2.60; N -8.81 5.32 3.99; N -0.20 5.29 9.69; N 4.67 -2.49 9.69; N -4.50 -2.82 9.69; N -0.01 -0.01 11.06; Ru -5.39 3.13 -9.26; Si 1.74 0.27 11.11; Si -1.12 1.37 11.11; Si -0.65 -1.66 11.11; Ru -0.01 -0.01 -11.34; Si -7.49 2.28 8.28; N 6.75 -3.91 8.32; N -6.77 3.90 8.32; Ru -6.76 0.75 -9.34; Ru -4.05 5.48 -9.34; N 0.00 2.77 11.26; N 2.39 -1.40 11.26; N -2.42 -1.39 11.26; Si 6.04 -5.53 8.29; Si 2.96 5.54 9.83; Si 3.31 -5.35 9.83; Si -6.30 -0.21 9.83; Ru 2.79 -0.04 -11.42; Ru -1.38 2.43 -11.42; Ru -1.43 -2.41 -11.42; N -4.50 4.97 9.69; Ru 1.31 2.35 -11.51; Ru 1.37 -2.33 -11.51; Ru -2.71 -0.04 -11.51; Ru -8.14 4.68 -7.19; Ru 8.12 -4.70 -7.20; N 9.24 -5.33 5.46; N -6.98 1.40 9.69; Ru -9.47 5.48 -5.03; N 4.32 2.45 11.08; Ru 6.75 -3.91 -9.30; N -4.30 2.52 11.08; N -0.05 -4.98 11.08; Ru 4.07 2.33 -11.44; Ru -4.07 2.35 -11.44; Ru -0.02 -4.70 -11.44; N -8.80 5.35 6.86; Ru -0.02 4.69 -11.49; Ru 4.06 -2.34 -11.49; Ru -4.07 -2.36 -11.49; Si 8.51 -3.72 8.29; Si -7.81 5.33 8.28; Ru 2.68 4.66 -11.39; Ru 2.69 -4.67 -11.39; Ru -5.39 -0.01 -11.39; Ru -8.13 3.09 -9.26; Ru 5.50 -0.05 -11.46; Ru -2.72 4.78 -11.46; Ru -2.80 -4.75 -11.46; Si 5.58 -2.48 11.16; Ru -6.79 5.48 -9.26; Si -4.98 4.07 11.09; N 6.54 -1.00 11.25; N 4.33 -5.55 11.25; Ru 5.35 -4.63 -11.30; Ru -6.75 2.29 -11.29; Ru -5.39 4.72 -11.29; Ru 6.83 -2.33 -11.30; N 9.24 -5.33 8.35; N 6.75 -3.91 11.09; N -6.77 3.90 11.09; Si -7.52 2.26 11.09; Si 6.10 -5.64 11.16; N -8.83 5.33 9.69; Ru -9.49 5.47 -9.34; Si 8.58 -3.61 11.16; Si -7.81 5.37 11.09; Ru 8.08 -4.76 -11.30; Ru -8.17 4.68 -11.29; N 9.38 -5.18 11.25"}, "run_times": ["relaxations with the learned potential PET-MAD, which propose the guest's sites, 3 runs (96 to 318 atoms): 67 to 1,006 s each on 16 vCPUs (AMD EPYC, Intel Xeon).", "r²SCAN relaxation, 4 runs (96 to 97 atoms): 80 to 217 s each on 8 vCPUs (AMD EPYC).", "r²SCAN single point, with a search for lower electronic states, in the DFT code, 3 runs (96 to 97 atoms): 664 to 956 s each on 8 vCPUs (AMD EPYC).", "PBEsol stresses of the perfect crystal, for its lattice, in the DFT code (2 atoms): 13 s on 16 vCPUs (AMD EPYC).", "PBEsol single point, with a search for lower electronic states, in the DFT code, 2 runs (96 to 97 atoms): 562 to 578 s each on 8 vCPUs (AMD EPYC).", "RPBE stresses of the perfect crystal, for its lattice, in the DFT code (2 atoms): 13 s on 16 vCPUs (AMD EPYC).", "RPBE single point, with a search for lower electronic states, in the DFT code, 2 runs (96 to 97 atoms): 537 to 588 s each on 8 vCPUs (AMD EPYC, Intel Xeon).", "r²SCAN relaxation (318 atoms): 439 s on 16 vCPUs (Intel Xeon).", "r²SCAN relaxation, 14 runs (318 to 319 atoms): 18 to 32 s each on one H200.", "r²SCAN single point, with a search for lower electronic states, in the DFT code, 11 runs (318 to 319 atoms): 97 to 275 s each on one H200.", "PBEsol single point, with a search for lower electronic states, in the DFT code, 6 runs (318 to 319 atoms): 61 to 79 s each on one H200.", "RPBE single point, with a search for lower electronic states, in the DFT code, 6 runs (318 to 319 atoms): 60 to 101 s each on one H200."]}